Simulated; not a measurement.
{"formula": "V2NiPt6", "space_group": "Fmmm", "property": "magnetic ground state among collinear orders", "method": {"name": "r²SCAN", "program": "dft", "known_error": "On metals of V to Ni other than oxides and halides in our tests, it told rightly whether a magnet has a net moment or is an antiferromagnet in 82 of 96, made strong magnets' net moments 14% too large on average, and gave moments to 13 of 22 that have no magnetic order. Its competing phases and elements may have used any of our builds. Put on one zero, their energies agreed within 0.13 meV per atom in nine of ten, but about one magnetic run in fifty ended in another state."}, "notes": ["The moments are spins alone, and a site's is that within a sphere whose radius is about 0.4 of its atom's shortest bond.", "A label such as Pt2 counts that element's sites, in the structure's order.", "The values with spin–orbit coupling rest on a further run, with no atom moved and the spins started along c. All the others leave it out.", "The polarisation is averaged over about 0.1 eV.", "Moments that are too large can reverse the polarisation's sign, as they do in iron.", "In our tests r²SCAN made most magnetic metals' net moments too large, a few by over half. A weak moment can be several times too large, and even a large one may not be real."], "caution": "Some of these results are doubtful; see the notes after them.", "structure": {"cell": {"a": 3.861, "b": 11.489, "c": 11.605}, "sites": [["V", "8i", 0, 0, 0.3383], ["Ni", "4a", 0, 0, 0], ["Pt", "8h", 0, 0.3416, 0], ["Pt", "16m", 0, 0.1543, 0.1674]], "relaxed_in": "r²SCAN", "starting_structure": "a calculated one from the Alexandria database"}, "values": {"magnetic_order": "ferromagnetic", "kind_of_order_is_decided_in_this_method": true, "net_moment_μB_per_formula_unit": 3.03, "magnetisation_T": 0.27, "site_moments_μB": {"V": 1.13, "Ni": 0.39, "Pt2": 0.05}, "spin_polarisation_at_fermi_level_percent": 22, "with_spin_orbit": {"sizes_of_spin_moments_μB": {"V": 1.06, "Ni": 0.25}, "net_spin_moment_μB_per_formula_unit": 2.61}, "without_it_on_the_same_k_points": {"sizes_of_spin_moments_μB": {"V": 1.1, "Ni": 0.23}, "net_spin_moment_μB_per_formula_unit": 2.69}, "list_of_orders": [{"order": "parallel spins", "energy_meV_per_magnetic_atom": 0}, {"order": "spins opposed in none of the Ni–V pairs at 2.70 Å, none of the V–V pairs at 2.82 Å and all of the Ni–V pairs at 6.03 Å", "energy_meV_per_magnetic_atom": 11.1}, {"order": "spins opposed in half of the Ni–V pairs at 2.70 Å, none of the V–V pairs at 2.82 Å and half of the Ni–V pairs at 6.03 Å (0.2 μB on Ni)", "energy_meV_per_magnetic_atom": 14.2}, {"order": "spins opposed in all of the Ni–V pairs at 2.70 Å, all of the V–V pairs at 2.82 Å and none of the Ni–V pairs at 6.03 Å (0.6 μB on Ni)", "energy_meV_per_magnetic_atom": 63}]}, "ground_state": {"method": "r²SCAN", "program": "dft", "energy_above_hull_meV_per_atom": 5}, "notes_on_the_results": {"notes": ["By their coarse meshes of k-points, the list's energies can be several meV off.", "This is the lowest state found from 14 collinear starts. The list's distances and energies, per V, are from rougher runs with fewer k-points, on the structure relaxed from parallel spins. With the two compared states relaxed and with the full k-points, the best other state lies 13.0 meV per V higher. The list leaves out further states, from +37 up."]}}